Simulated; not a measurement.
{"property": "adsorption energy", "adsorbate": "GeCl4", "adsorbate_name": "germanium tetrachloride", "adsorbate_formula": "Cl4Ge", "surface": "bare CoSi₂(111), ending in a Si–Co–Si trilayer", "series": ["Adsorption of the compounds MCl4 on bare CoSi₂(111), ending in a Si–Co–Si trilayer, changing the central atom M", "Adsorption of GeCl4 on bare silicides and aluminides, changing the compound"], "definition": "The energy of the slab with one adsorbate, less those of the relaxed clean slab and the free adsorbate, so that a negative one means binding. It has no zero-point, thermal or spin–orbit term.", "method": "Plane-wave PAW DFT, with a dipole correction and Gaussian smearing of 0.2 eV, extrapolated to none. r²SCAN+rVV10 relaxed the slabs at a cutoff of 570 eV with a shifted 3×3 mesh. rev-vdW-DF2 and vdW-DF2 each relaxed the lowest structure and its references again, with no search of its own (so a looser form may be lower in it) and with the slab scaled to its own lattice, at 510 eV (570 for vdW-DF2). The free adsorbate is in a box, at Γ with 0.01 eV of smearing. The DFT code's cutoffs are the middle of a smooth edge, and its single points have its search for lower electronic states. The slab's runs have no spin.", "slab": "The slab was cut from the bulk crystal, with 3 Si–Co–Si trilayers. The lowest is held at the bulk's places. Its cell has 54 Si and 27 Co, and one adsorbate on one side, which is 0.91 per nm².", "search": "The learned potential PET-MAD with D3 and another learned potential proposed poses from 208 starts and 48 further moves. DFT took a few steps in 13 trials, and went on to relax 5. The search was for the whole molecule, and didn't look for its reactions, whose products may lie much lower. Starts were put in contact, so a barrier may lie between the gas and a structure here.", "known_errors": "This sort of face wasn't checked against measurements. On others r²SCAN+rVV10 mostly bound small adsorbates too strongly, with mean errors of 23% for atoms, radicals and CO on bare metals, 31% for other molecules there and 41% on bare conducting compounds. Against the RPA on its own structures, on Cu, Ru, Mo and TiN, r²SCAN+rVV10 bound molecules more strongly by 0.42 eV on average (44%, in 38 cases), and atoms and radicals by 0.45 eV (12%, in 17). rev-vdW-DF2 did so by 21% and 13%. In 70 random cases, two searches that were at least as thorough as this one differed by over 0.05 eV in five (by up to 1.2 eV, or about 50%), and in a sixth only one of them found a minimum with the molecule whole. So a lower structure is missed in a few per cent or more. In 25 cases, 1.3 to 2 times the area moved the energy by 0.02 eV on average (1%), and 0.19 at most. On ten metallic faces two more held layers moved CO's and O's energies by 0.06 eV on average (2%), and by 0.13 at most.", "adsorption_energy_eV": {"r²SCAN+rVV10": -0.43, "rev-vdW-DF2": -0.41, "vdW-DF2": -0.42}, "agreement": "The 3 functionals agree on the sign. They span 0.02 eV, or 5% of r²SCAN+rVV10's value.", "lower_product_from_another_start": {"about": "So in r²SCAN+rVV10 the whole adsorbate is at best metastable. The barrier to this wasn't calculated and may be high, and other products may lie lower.", "binding": "It is split into Cl3Ge (bonded to the surface's Co and Si) and Cl (bonded to the surface's Co and Si). Within the adsorbate 1 Ge–Cl bond opened.", "energy_from_the_same_zero_eV": {"r²SCAN+rVV10": -2.44, "rev-vdW-DF2": null, "vdW-DF2": null}, "why_null": {"rev-vdW-DF2": "It didn't keep this form in that functional. It is split into Cl2Ge (bonded to the surface's Co and Si) and 2 × Cl (bonded to the surface's Co and Si). Within the adsorbate 2 Ge–Cl bonds opened.", "vdW-DF2": "It didn't keep this form in that functional. It is split into Cl2Ge (bonded to the surface's Co) and 2 × Cl (bonded to the surface's Si). Within the adsorbate 2 Ge–Cl bonds opened."}}, "in_r²SCAN+rVV10": {"geometry": {"about": "A bond here is a distance within 0.4 Å of the sum of two covalent radii, or 0.3 Å with H.", "binding": "No atom of it is within bonding distance of the surface, and it has no ordinary hydrogen bond.", "pair_that_comes_nearest_to_a_bond_ang": {"adsorbate Cl to surface Si": 3.86}, "height_of_its_lowest_Cl_over_the_outermost_Si_ang": 3.24, "its_most_changed_bonds_free_and_adsorbed_ang": {"Ge–Cl": [[2.115, 2.119], [2.114, 2.118], [2.115, 2.118], [2.115, 2.115]]}, "largest_move_in_the_slab_but_for_H_ang": {"Co": 0.03}, "shortest_distance_to_its_periodic_images_ang": 7.8}, "parts_of_the_energy_eV": {"straining_the_slab": 0.0, "straining_the_adsorbate": 0.0, "joining_the_two_in_those_shapes": -0.43}, "rVV10's_term_within_the_whole_eV": -0.33, "bader_charges_e": {"net_on_the_adsorbate's_atoms": -0.05}, "dipole_of_the_free_adsorbate_debye": 0.0, "work_function_clean_and_covered_eV": [5.33, 5.23], "vibrations": {"about": "Harmonic and unscaled. The slab is fixed. Modes against the surface are rough, and those under 100 cm⁻¹ aren't listed.", "free_per_cm": [450, 448, 448, 387, 168, 168, 168, 123, 123], "adsorbed_per_cm": [450, 440, 439, 381, 166, 165, 165, 125, 125], "change_of_zero_point_energy_on_adsorption_eV": 0.01}, "structure": {"about": "In Å, from the slab's nearest atom, with z along the outward normal.", "cell_ang": [[11.259, 0.0, 0.0], [-5.629, 9.75, 0.0], [0.0, 0.0, 29.0]], "adsorbate": ["Ge -1.84 1.05 3.97", "Cl -1.83 1.05 6.08", "Cl -3.57 2.05 3.27", "Cl -1.84 -0.94 3.26", "Cl -0.11 2.06 3.26"], "nearest_atoms_of_the_slab": ["Si 0.00 0.00 0.00", "Si -3.75 0.00 0.00", "Si -1.88 3.25 0.00", "Si -1.88 -3.25 0.02", "Si 1.88 3.25 0.02", "Si -5.63 3.25 0.02", "Co -1.87 1.08 -0.67", "Co 0.00 -2.17 -0.64", "Co 1.88 1.08 -0.64", "Co -3.75 -2.17 -0.64"]}}, "as_the_other_functionals_relaxed_it": {"rev-vdW-DF2": {"lattice_longer_by_percent": 0.8, "distance_from_its_Cl_to_Si_ang": 3.86}, "vdW-DF2": {"lattice_longer_by_percent": 3.1, "distance_from_its_Cl_to_Si_ang": 4.0}}, "orbital_levels_from_the_vacuum_eV": {"about": "An empty level within 1.2 eV of the vacuum is left out.", "r²SCAN+rVV10": {"free_adsorbate": {"highest_filled": -8.57, "lowest_empty": -3.28}}}, "runs_below": "They are those on the slab with its adsorbate, and any that ran out of memory. The references' had like inputs, and are left out with their warnings. The first steps were stopped after six on purpose, which the DFT code can call a failure.", "run_times": ["relaxations with a learned potential, and not DFT (86 atoms): 22 s on one shared H100.", "search for poses with the learned potential PET-MAD-S 1.6.0 and D3 (86 atoms): 849 s on 16 vCPUs (Intel Xeon).", "r²SCAN+rVV10 first steps from several poses in the DFT code, 4 runs (86 atoms): 916 to 1,527 s each on 8 vCPUs (AMD EPYC, Intel Xeon).", "r²SCAN+rVV10 relaxation, 5 runs (86 atoms): 159 to 523 s each on 8 vCPUs (AMD EPYC, Intel Xeon).", "r²SCAN+rVV10 forces at displaced structures, for vibrations, in the DFT code (86 atoms): 2,430 s on 8 vCPUs (AMD EPYC).", "r²SCAN+rVV10 single point, 3 runs (86 atoms): 312 to 797 s each on 8 vCPUs (AMD EPYC, Intel Xeon).", "rev-vdW-DF2 relaxation, 2 runs (86 atoms): 241 to 360 s each on 8 vCPUs (AMD EPYC).", "rev-vdW-DF2 single point, 2 runs (86 atoms): 62 to 92 s each on 8 vCPUs (AMD EPYC, Intel Xeon).", "vdW-DF2 relaxation, 2 runs (86 atoms): 266 to 504 s each on 8 vCPUs (AMD EPYC, Intel Xeon).", "vdW-DF2 single point, 2 runs (86 atoms): 68 to 206 s each on 8 vCPUs (AMD EPYC, Intel Xeon)."]}